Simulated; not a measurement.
{"material": "amorphous SiO₂/largely crystalline HfO₂ with an oxide layer of 50% Ba and 50% Po", "family": "dipole layers between amorphous silica and largely crystalline hafnia", "design": {"dopant": "Ba", "codopant": "Po", "share": 50}, "added_cations_1e14_per_cm2": {"Ba": 3.63, "Po": 3.63}, "method": "Learned potentials made this structure. NEP89 quenched the two films, and PET-MAD relaxed them, and then, with every mass set to 25 u, melted the middle of the stack at 5000 K, held it at 3200 K for 4.5 ps, cooled it to 1400 K in 9 ps and then to 100 K, and relaxed it. r²SCAN at 500 eV (PAW, Γ point, dipole correction) then relaxed it for up to 12 steps, towards 0.12 eV/Å. Atoms tagged 0 stayed where the potentials put them, and those tagged 2 moved as one body. The undoped stacks' and crystalline oxides' values were calculated beforehand in the DFT code, with the same PAW files. A threshold shift is the vacuum step of a blank, which is the same stack with a layer of HfO₂, less this stack's.", "check_against_measurements": "This method missed its check: for six elements, differences between mean shifts were 0.32 V off, where 0.25 was allowed and predicting no change gives 0.44. That supports a large change's direction, and not its size. The other quantities are unchecked. No measured shift was compared for Ba. No measured shift was compared for Po.", "limits": "There is no silicon channel, gate metal or fixed charge, and the layer was put at the interface by hand. The potentials have no explicit long-range electrostatics. PET-MAD's energies favour large dipoles more than r²SCAN's do, so it probably exaggerates differences between layers. The slab's free faces can set its gap. The melt's height is fixed by an assumed volume for each oxide, which the added thickness mostly repeats.", "note": "This is one small glass. Its step scatters from glass to glass by 0.6 to 1.2 V, depending on the layer, so only the mean of many is a prediction. A state's shares are as the DFT code divides it among the atoms, and another division would give other shares.", "zero_of_the_shifts": "The blank only adds HfO₂ to HfO₂, which should shift nothing, yet its vacuum step lies 0.26 ± 0.05 V from that of the stack with no layer, for an unknown cause. So the zero of these shifts is unsure by about that much, and those from the blank were mostly more negative than the measured ones.", "threshold_shift_of_all_cells_V": {"mean": -1.152, "standard_error": 0.073, "cells": 127, "mean_from_the_stack_with_no_layer": -0.888}, "r2SCAN": {"vacuum_step_hafnia_less_silica_eV": -1.691, "slab_gap_eV": 2.849, "highest_filled_state_shares": {"Si": 0.04, "O": 0.95, "Hf": 0.0, "Ba": 0.02, "Po": 0.0}, "lowest_empty_state_shares": {"Si": 0.01, "O": 0.46, "Hf": 0.04, "Ba": 0.01, "Po": 0.47}, "threshold_shift_V": -0.401, "largest_force_left_eV_per_angstrom": 0.091, "dopants": {"Ba": {"effective_coordination_number": 5.41, "oxygen_bond_angstrom": 2.658, "share_of_its_oxygens_on_Si": 0.6, "share_of_its_oxygens_on_Hf": 0.3}, "Po": {"effective_coordination_number": 3.59, "oxygen_bond_angstrom": 2.075, "share_of_its_oxygens_on_Si": 0.38, "share_of_its_oxygens_on_Hf": 0.56}}, "Si_O_Si_bridges": 41, "oxygens_on_one_Si": 14, "O_O_bonds": 0}, "structure_from_the_learned_potentials": {"cell_angstrom": [10.5, 10.5, 30.0], "elements": "Si O Si Si Si O O O O Si O O Si O O O O O Si O O Si O O Si Si O Si O Si O O O O Si O O Si O Si O O O Si Si O Si Si Si O Si O O O Si O O O O O O O O Si O O O O O Si O O O Hf Hf Hf Hf Hf Hf O Hf O Hf O O O O O Hf Hf O O O O Hf O O O Hf O O O O O Hf O O O O Hf Hf Hf Hf O O O O O O O O Hf O Hf O O O Hf O O O O Hf O O O O Hf O Hf O O Hf O Ba O O Po Ba O Po O O O O O Po O Ba O O Ba Po O", "tags": "11110110001110111110001100100110001001000111100100111100011001000011011112122121111121212221122221111212121121221211221111211221112211222222122211111111111111111111", "positions_angstrom": [[6.613, 8.696, 11.678], [7.493, 8.188, 12.891], [9.068, 6.411, 15.599], [2.198, 7.082, 9.629], [8.864, 7.868, 6.542], [9.393, 0.936, 12.512], [1.24, 5.815, 10.061], [5.533, 2.681, 6.879], [7.373, 4.471, 6.239], [2.384, 2.802, 9.095], [2.631, 9.704, 12.759], [9.433, 4.268, 10.456], [4.781, 5.026, 12.096], [10.433, 10.126, 8.77], [3.097, 1.644, 9.921], [8.754, 1.247, 9.985], [6.709, 8.145, 10.174], [5.507, 1.603, 10.534], [8.073, 7.45, 9.605], [9.747, 3.645, 5.59], [7.304, 3.575, 8.683], [9.928, 2.061, 5.97], [3.239, 5.528, 12.277], [9.38, 7.801, 10.409], [4.35, 5.27, 8.999], [6.373, 3.944, 7.39], [2.423, 7.911, 11.008], [0.784, 9.171, 7.758], [3.167, 4.187, 8.88], [10.086, 4.406, 17.559], [7.733, 5.737, 14.93], [6.188, 0.344, 5.861], [8.029, 0.079, 7.706], [1.421, 7.861, 8.444], [0.513, 4.515, 10.692], [2.064, 2.247, 7.632], [4.922, 0.519, 8.213], [5.643, 2.056, 12.102], [10.311, 8.581, 6.621], [8.949, 4.845, 6.372], [3.718, 6.763, 9.079], [5.46, 6.518, 16.029], [10.051, 7.219, 14.617], [8.462, 4.602, 9.209], [4.428, 0.736, 9.721], [1.906, 10.106, 7.075], [2.13, 1.106, 6.498], [8.13, 1.052, 11.461], [5.07, 1.144, 6.713], [5.334, 5.141, 7.731], [3.501, 9.02, 11.625], [9.993, 5.121, 16.11], [3.955, 9.832, 10.29], [7.641, 5.886, 9.638], [7.746, 10.481, 6.1], [3.649, 1.097, 5.915], [9.071, 6.394, 5.867], [5.082, 5.151, 10.495], [4.806, 3.426, 12.355], [9.815, 1.931, 7.6], [0.899, 1.515, 5.5], [7.155, 10.277, 11.53], [9.45, 4.824, 7.929], [9.256, 0.728, 8.538], [8.181, 7.773, 8.027], [7.981, 8.925, 5.66], [0.657, 4.476, 12.341], [7.284, 2.296, 12.137], [8.751, 1.072, 5.383], [6.112, 5.55, 14.879], [5.008, 8.562, 12.154], [1.15, 3.163, 10.07], [1.76, 1.039, 20.931], [7.012, 9.132, 24.188], [5.334, 7.435, 17.925], [8.762, 6.548, 23.089], [5.26, 1.296, 23.086], [3.6, 5.084, 20.348], [5.26, 6.546, 23.09], [5.314, 9.013, 21.0], [6.802, 5.061, 20.514], [5.624, 2.34, 17.338], [8.744, 1.912, 19.161], [3.403, 1.361, 16.025], [1.759, 10.427, 24.557], [7.33, 3.315, 19.615], [0.015, 5.139, 22.61], [1.938, 3.852, 20.778], [0.011, 9.135, 24.189], [1.76, 6.546, 23.093], [0.007, 10.389, 22.604], [3.733, 0.838, 18.928], [1.738, 6.332, 20.666], [3.509, 10.384, 22.602], [0.011, 3.883, 24.191], [7.012, 2.409, 22.799], [1.758, 2.733, 24.614], [5.193, 6.264, 20.998], [8.5, 7.31, 18.968], [8.653, 7.349, 16.881], [8.728, 6.08, 20.895], [8.762, 7.984, 24.616], [3.88, 8.777, 18.903], [5.26, 10.425, 24.559], [6.976, 9.91, 20.492], [0.012, 7.665, 22.798], [10.138, 3.092, 20.137], [7.007, 0.813, 19.008], [8.759, 10.425, 24.563], [3.724, 10.058, 20.581], [8.762, 1.297, 23.088], [3.511, 9.132, 24.187], [10.409, 9.856, 20.492], [1.76, 7.986, 24.617], [1.866, 9.053, 20.501], [6.721, 6.079, 18.78], [7.013, 10.382, 22.603], [3.51, 7.659, 22.801], [5.257, 1.049, 20.985], [10.496, 8.03, 18.985], [3.642, 3.448, 18.828], [5.468, 2.275, 19.373], [0.01, 2.417, 22.796], [3.539, 10.191, 17.268], [8.682, 8.775, 20.562], [7.012, 7.659, 22.799], [8.758, 5.175, 24.56], [2.054, 7.751, 18.987], [8.784, 0.853, 20.972], [6.879, 8.568, 18.758], [5.261, 2.733, 24.613], [3.507, 5.132, 22.607], [0.088, 5.031, 20.418], [5.171, 3.809, 20.698], [7.008, 5.133, 22.605], [3.51, 2.41, 22.799], [5.259, 5.174, 24.563], [3.509, 3.881, 24.19], [8.762, 2.734, 24.616], [1.758, 1.298, 23.085], [4.994, 9.076, 16.677], [5.261, 7.984, 24.613], [7.011, 3.881, 24.188], [1.76, 5.176, 24.569], [10.127, 8.723, 12.46], [1.969, 8.993, 17.264], [10.234, 0.445, 18.838], [1.752, 5.609, 13.673], [10.095, 9.588, 16.523], [0.394, 1.111, 14.858], [4.142, 3.303, 16.458], [8.178, 0.476, 15.216], [1.057, 4.46, 18.305], [5.68, 3.998, 15.187], [5.04, 1.046, 13.151], [2.314, 4.06, 14.693], [1.69, 2.432, 19.344], [3.624, 6.326, 18.658], [6.072, 9.669, 14.517], [9.476, 2.908, 17.463], [9.374, 5.369, 18.685], [2.483, 1.644, 13.288], [9.174, 1.952, 14.408], [5.644, 5.755, 13.283]]}, "structure_after_r2SCAN": {"cell_angstrom": [10.5, 10.5, 30.0], "elements": "Si O Si Si Si O O O O Si O O Si O O O O O Si O O Si O O Si Si O Si O Si O O O O Si O O Si O Si O O O Si Si O Si Si Si O Si O O O Si O O O O O O O O Si O O O O O Si O O O Hf Hf Hf Hf Hf Hf O Hf O Hf O O O O O Hf Hf O O O O Hf O O O Hf O O O O O Hf O O O O Hf Hf Hf Hf O O O O O O O O Hf O Hf O O O Hf O O O O Hf O O O O Hf O Hf O O Hf O Ba O O Po Ba O Po O O O O O Po O Ba O O Ba Po O", "tags": "11110110001110111110001100100110001001000111100100111100011001000011011112122121111121212221122221111212121121221211221111211221112211222222122211111111111111111111", "positions_angstrom": [[6.712, 8.681, 11.762], [7.634, 8.197, 12.959], [9.38, 5.992, 15.146], [2.204, 7.073, 9.621], [8.864, 7.868, 6.542], [9.451, 0.877, 12.573], [1.269, 5.795, 10.063], [5.533, 2.681, 6.879], [7.373, 4.471, 6.239], [2.384, 2.802, 9.095], [2.688, 9.543, 12.837], [9.46, 4.255, 10.46], [4.871, 4.961, 11.982], [10.433, 10.126, 8.77], [3.141, 1.653, 9.911], [8.79, 1.214, 10.012], [6.836, 8.166, 10.247], [5.585, 1.532, 10.503], [8.13, 7.427, 9.598], [9.747, 3.645, 5.59], [7.304, 3.575, 8.683], [9.928, 2.061, 5.97], [3.422, 5.618, 12.323], [9.501, 7.721, 10.315], [4.35, 5.27, 8.999], [6.373, 3.944, 7.39], [2.464, 7.894, 10.996], [0.784, 9.171, 7.758], [3.167, 4.187, 8.88], [10.539, 3.972, 17.033], [8.093, 5.218, 14.547], [6.188, 0.344, 5.861], [8.029, 0.079, 7.706], [1.421, 7.861, 8.444], [0.539, 4.501, 10.704], [2.064, 2.247, 7.632], [4.922, 0.519, 8.213], [5.703, 2.056, 12.049], [10.311, 8.581, 6.621], [8.949, 4.845, 6.372], [3.718, 6.763, 9.079], [5.783, 5.833, 15.772], [10.314, 6.865, 14.174], [8.476, 4.588, 9.216], [4.459, 0.712, 9.726], [1.906, 10.106, 7.075], [2.13, 1.106, 6.498], [8.209, 1.049, 11.522], [5.07, 1.144, 6.713], [5.334, 5.141, 7.731], [3.586, 8.934, 11.676], [10.444, 4.753, 15.6], [3.966, 9.848, 10.376], [7.67, 5.877, 9.658], [7.746, 10.481, 6.1], [3.649, 1.097, 5.915], [9.071, 6.394, 5.867], [5.16, 5.148, 10.408], [4.741, 3.363, 12.155], [9.815, 1.931, 7.6], [0.899, 1.515, 5.5], [7.207, 10.282, 11.638], [9.45, 4.824, 7.929], [9.256, 0.728, 8.538], [8.181, 7.773, 8.027], [7.981, 8.925, 5.66], [0.777, 4.434, 12.334], [7.33, 2.312, 12.108], [8.751, 1.072, 5.383], [6.467, 5.039, 14.536], [5.101, 8.513, 12.183], [1.163, 3.132, 10.086], [2.08, 0.42, 20.364], [7.348, 8.493, 23.647], [5.674, 6.844, 17.51], [9.098, 5.909, 22.548], [5.596, 0.657, 22.546], [3.948, 4.422, 19.812], [5.596, 5.906, 22.55], [5.644, 8.39, 20.452], [7.159, 4.42, 19.986], [6.028, 1.731, 16.765], [9.067, 1.293, 18.55], [3.751, 0.707, 15.617], [2.095, 9.788, 24.017], [7.688, 2.704, 19.03], [0.351, 4.5, 22.069], [2.283, 3.19, 20.234], [0.348, 8.496, 23.648], [2.096, 5.907, 22.553], [0.344, 9.749, 22.064], [4.062, 0.206, 18.388], [2.056, 5.69, 20.153], [3.845, 9.744, 22.062], [0.348, 3.243, 23.65], [7.348, 1.77, 22.258], [2.095, 2.094, 24.074], [5.533, 5.615, 20.456], [8.855, 6.764, 18.523], [8.992, 6.874, 16.45], [9.078, 5.446, 20.381], [9.098, 7.344, 24.075], [4.163, 8.149, 18.394], [5.596, 9.786, 24.019], [7.303, 9.321, 19.968], [0.348, 7.026, 22.258], [10.493, 2.481, 19.491], [7.347, 0.193, 18.441], [9.095, 9.786, 24.023], [4.057, 9.439, 20.048], [9.098, 0.658, 22.548], [3.848, 8.493, 23.646], [10.771, 9.271, 19.94], [2.097, 7.347, 24.077], [2.206, 8.428, 19.995], [7.12, 5.502, 18.309], [7.349, 9.743, 22.062], [3.846, 7.019, 22.261], [5.617, 0.423, 20.431], [10.834, 7.528, 18.507], [4.001, 2.818, 18.258], [5.808, 1.643, 18.8], [0.347, 1.777, 22.255], [3.814, 9.497, 16.743], [9.028, 8.202, 20.098], [7.348, 7.02, 22.259], [9.094, 4.535, 24.02], [2.371, 7.105, 18.494], [9.123, 0.293, 20.385], [7.224, 7.996, 18.289], [5.597, 2.094, 24.072], [3.843, 4.492, 22.066], [0.446, 4.386, 19.923], [5.53, 3.162, 20.144], [7.345, 4.494, 22.064], [3.846, 1.77, 22.259], [5.595, 4.535, 24.022], [3.846, 3.242, 23.65], [9.099, 2.094, 24.076], [2.094, 0.659, 22.544], [5.334, 8.467, 16.192], [5.597, 7.345, 24.073], [7.347, 3.241, 23.648], [2.097, 4.536, 24.029], [10.313, 8.687, 12.268], [2.298, 8.215, 16.697], [10.625, -0.104, 18.275], [1.955, 5.387, 13.71], [10.505, 9.057, 15.982], [0.758, 0.953, 14.726], [4.513, 2.659, 15.899], [8.634, 0.378, 15.502], [1.494, 3.898, 17.746], [6.093, 3.459, 14.7], [5.064, 1.093, 13.132], [2.575, 3.71, 14.453], [2.026, 1.8, 18.783], [3.952, 5.694, 18.18], [6.468, 10.015, 14.538], [9.832, 2.51, 16.847], [9.818, 4.88, 18.173], [2.466, 1.534, 12.842], [9.539, 1.851, 14.579], [5.953, 5.511, 13.046]]}, "run_times": ["melt and quench of 2 cells with the learned potential PET-MAD, 64 runs (164 atoms): 2,503 to 6,316 s each on 4 vCPUs (AMD EPYC, Intel Xeon).", "r²SCAN relaxation, 127 runs (164 atoms): 469 to 2,619 s each on 16 vCPUs (AMD EPYC, Intel Xeon).", "HSE06 single point, 4 runs (164 atoms): 750 to 1,124 s each on 16 vCPUs (AMD EPYC, Intel Xeon)."]}